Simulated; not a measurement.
{"fragment": "CH3NH", "formula": "CH4N", "face": "Ru(0001)", "about": "Part of a network of reactions for the thermal atomic layer deposition of Ru on itself. The slab was cut from the crystal at rev-vdW-DF2's lattice (a = 2.711, c = 4.276 Å), and is 6.4 Å thick, with its lowest 50% of atoms held. In rev-vdW-DF2's tests of this slab with Cl, CO and an adatom, a finer k-mesh than the energies' moved an energy of adsorption by up to 0.01 eV (0.5%), a wider cell (where the site was the same) by 0.01 eV (0.6%), and more held layers by 0.07 eV (3.3%), where the percentages are of those energies' mean size.", "method": "Plane-wave PAW DFT. rev-vdW-DF2 made the structures and vibrations, from starts that learned potentials proposed, and r²SCAN+rVV10, optB88-vdW and RPBE are single points on those structures. optB88-vdW is close kin to rev-vdW-DF2, so their agreement shows little, and RPBE has no dispersion, so it binds large fragments too weakly. A star marks what is adsorbed. Each fragment is alone in its cell on a clean face, where a film that grows is crowded and rough. Energies are electronic, with no zero-point energy unless they say so. The slab is Ru64, with its lowest 32 atoms held, in a cell of 1.02 nm² by 22.5 Å, with a dipole correction. Its k-mesh is 2×2 shifted for structures and 3×3 shifted for energies, which are extrapolated from a Gaussian smearing of 0.2 eV. Each energy had a search for lower electronic states. rev-vdW-DF2's also tested for a magnet, and the other methods have spin only where it found one. Free molecules and solids were relaxed in rev-vdW-DF2 too, in cells and meshes of their own, and each method has one cutoff for them and the slab. Atoms count as bonded within 1.22 times the sum of their covalent radii plus 0.1 Å, and hollows of different stacking aren't told apart. Wavenumbers are with the slab held still, so by the reduced mass the stretch of a bond to one of its atoms is too low, by up to about half where that atom is much the lighter.", "search": "The learned potential PET-MAD relaxed 40 starts, which were made by docking it at random sites. It then tried 16 changes to the lowest. Another learned potential relaxed 96 more starts. DFT relaxed 3 of the proposed structures.", "known_errors": ["Against 9 binding energies of H, O and small molecules on Ru, Rh and Ir, derived from measurements, the mean absolute error was 0.33 eV (29% of the mean size) in rev-vdW-DF2, 0.49 (43%) in r²SCAN+rVV10, 0.33 (29%) in optB88-vdW and 0.29 (25%) in RPBE. In rev-vdW-DF2, all of them were too strong. RPBE's error is mostly that of NH₃ and two alkanes, which it binds too weakly or not at all. In rev-vdW-DF2, 7 differences between them of over 0.2 eV (0.61 on average) were 25% off, and 100% had the right sign. So rev-vdW-DF2 missed our pass mark (0.2 eV and 25%, with differences under 50% off and 85% right in sign). Trends between faces are barely tested. No measured case had a halogen, a precursor or a large ligand, or was on Mo or a compound.", "A random 75 early fragments were searched again, about three times as hard and from another seed. In rev-vdW-DF2 that found a state over 0.1 eV lower (3% of a mean formation energy) in 6 of them, by at most 0.8 eV. The larger ones among them had had about 50 to 65 starts on PET-MAD, where later ones have 112."], "first_starts_that_became_something_else_on_PET-MAD": {"CH2NH* + H*": 1}, "formation_energy_eV": {"reaction": "CH4(g) + NH3(g) → CH3NH* + 1.5 H2(g)", "rev-vdW-DF2": 0.09, "r²SCAN+rVV10": 0.1, "optB88-vdW": 0.08, "RPBE": 1.02, "range": "0.94 eV, 291% of their mean size (0.02 eV without RPBE)", "signs": "agree"}, "in_rev-vdW-DF2": {"bonded": "N to 2 Ru", "bonds_to_the_slab_Å": {"N5–Ru(s)": [2.12, 2.12]}, "own_bonds_Å": {"C1–H2": 1.11, "C1–H3": 1.1, "C1–H4": 1.1, "C1–N5": 1.47, "N5–H6": 1.03}, "bader_charge_e": -0.29, "bader_charges_e": {"C1": 0.32, "H2": -0.02, "H3": 0.03, "H4": 0.03, "N5": -1.0, "H6": 0.35}, "work_function_eV": {"clean": 5.3, "with_it": 4.65}, "d_band_centre_of_the_bonded_atoms_when_clean_eV": -1.46, "largest_move_of_a_slab_atom_Å": 0.08, "wavenumbers_cm-1": "96 135 184 259 319 437 719 1002 1026 1066 1319 1361 1394 1431 2775 2929 2980 3325", "structure_Å": "C1 0.00 0.00 2.72; H2 -0.86 -0.50 2.22; H3 0.49 -0.76 3.35; H4 -0.42 0.81 3.35; N5 0.94 0.54 1.73; H6 1.71 0.99 2.23; Ru(s) 1.59 -0.60 0.06; Ru(s) 0.28 1.67 0.06"}, "run_times": ["a search for a fragment's poses with the learned potential PET-MAD (70 atoms): 134 s on 16 vCPUs (AMD EPYC).", "relaxations with a learned potential, and not DFT (70 atoms): 10 s on one shared H100.", "rev-vdW-DF2 relaxation of a slab, 4 runs (64 to 70 atoms): 29 to 103 s each on 16 vCPUs (AMD EPYC).", "rev-vdW-DF2 single point on a slab, with a search for lower electronic states, 3 runs (64 to 70 atoms): 16 to 310 s each on 16 vCPUs (AMD EPYC).", "r²SCAN+rVV10 single point on a slab, with a search for lower electronic states, 2 runs (64 to 70 atoms): 117 to 130 s each on 16 vCPUs (AMD EPYC).", "optB88-vdW single point on a slab, with a search for lower electronic states, 2 runs (64 to 70 atoms): 32 to 56 s each on 16 vCPUs (AMD EPYC).", "RPBE single point on a slab, with a search for lower electronic states, 2 runs (64 to 70 atoms): 24 to 34 s each on 16 vCPUs (AMD EPYC).", "rev-vdW-DF2 force constants of an adsorbate by finite differences in the DFT code (70 atoms): 423 s on 16 vCPUs (AMD EPYC)."]}